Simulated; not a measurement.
{"series": "Knocking Br, kicked with any ligands of its own, off bare Si(100), with buckled dimers (p(2×2)), along the normal, after a modification (6 in the cell, or 5.1 per nm²)", "what_changes": "the modifier, and with it the site", "about": "These values are gathered from the members' own records, and the series may have further members that aren't given here. A pair of members is compared in the methods that have both. The methods disagree on it if two put it in opposite orders, each by more than any stated margin, and it's otherwise too close to tell if one is within that margin. Signs are counted likewise. A percentage is null where the mean size is within the margin. Agreement between methods doesn't show that they're right.", "quantities": [{"quantity": "the least kick that takes it off, in eV", "methods_and_checks": ["Molecular dynamics in r²SCAN in VASP, on few k-points, with each threshold found to within 3%. Where surfaces are compared, each has one site, chosen for its few bonds to the host, and beside a foreign atom if any is. It needn't be the easiest site. A group's atoms all get the same velocity, and the threshold for a recoil of just one of them could be quite different. A sample was searched again in other functionals. Three thresholds in r²SCAN were checked against electron-beam damage. A threshold's largest part is the energy to free an atom, which was checked by 24 elements' cohesive energies, without zero-point or spin–orbit terms. In r²SCAN those are a mean of 0.36 eV (6%) off, and the differences between elements 0.51 eV (25%), of which 94% have the right sign. The three thresholds meet the marks that were set beforehand, but those differences miss theirs, of 20%, so a comparison between elemental solids is rough."], "members": [{"member": "added Br: Br from atom 74, with 1 bond to Si", "r²SCAN": 4.78}, {"member": "added HBr: Br from atom 82, with 1 bond to Si", "r²SCAN": 4.94}]}, {"quantity": "the frozen removal energy, in eV", "methods_and_checks": ["In VASP, on few k-points. The energy to take the kicked atoms far away with every atom frozen, theirs and the slab's, as single points on the r²SCAN structure. The slab and the free atoms are each neutral, and each the lowest that a few starting spins led to. The other methods start from r²SCAN's electronic states, and only rVV10 has long-range dispersion. Nothing relaxes, so it's more than a desorption energy. It can't be measured."], "members": [{"member": "added Br: Br from atom 74, with 1 bond to Si", "r²SCAN": 3.56, "r²SCAN+rVV10": 3.7, "PBEsol": 3.76, "RPBE": 3.17, "HSE06": 3.5}, {"member": "added HBr: Br from atom 82, with 1 bond to Si", "r²SCAN": 3.69, "r²SCAN+rVV10": 3.83, "PBEsol": 3.9, "RPBE": 3.31, "HSE06": 3.62}], "agreement": {"margin": 0.1, "all methods": {"on_each_member's_sign": {"agree": 2, "disagree": 0}, "on_each_pair's_order": {"agree": 1, "disagree": 0}}, "r²SCAN+rVV10 against r²SCAN": {"on_each_member's_sign": {"agree": 2, "disagree": 0}, "on_each_pair's_order": {"agree": 1, "disagree": 0}, "mean_difference": 0.14, "mean_absolute_difference_as_percent_of_the_mean_size": 3.9, "mean_absolute_difference_in_changes_between_members_as_percent_of_their_mean_size": 0.0}, "PBEsol against r²SCAN": {"on_each_member's_sign": {"agree": 2, "disagree": 0}, "on_each_pair's_order": {"agree": 1, "disagree": 0}, "mean_difference": 0.205, "mean_absolute_difference_as_percent_of_the_mean_size": 5.7, "mean_absolute_difference_in_changes_between_members_as_percent_of_their_mean_size": 7.7}, "RPBE against r²SCAN": {"on_each_member's_sign": {"agree": 2, "disagree": 0}, "on_each_pair's_order": {"agree": 1, "disagree": 0}, "mean_difference": -0.385, "mean_absolute_difference_as_percent_of_the_mean_size": 10.6, "mean_absolute_difference_in_changes_between_members_as_percent_of_their_mean_size": 7.7}, "HSE06 against r²SCAN": {"on_each_member's_sign": {"agree": 2, "disagree": 0}, "on_each_pair's_order": {"agree": 1, "disagree": 0}, "mean_difference": -0.065, "mean_absolute_difference_as_percent_of_the_mean_size": 1.8, "mean_absolute_difference_in_changes_between_members_as_percent_of_their_mean_size": 7.7}}}]}